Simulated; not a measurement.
{"formula": "Zn3Al", "space_group": "Pmmm", "property": "orbital make-up of the electronic states", "method": {"name": "r²SCAN, with Löwdin's projections of the states", "program": "our DFT code", "known_error": "In our tests on 61 crystals, our DFT code and VASP agreed within 0.05 eV on a centre and 1 point on a share nine times in ten, but another choice of orbitals often changes a share by 10 to 60% of itself, and typically moves a centre by 0.1 eV, or by 0.3 for an early metal's d and 0.7 for a metal's p."}, "notes": ["Our DFT code projects the states on free atoms' orbitals, made orthogonal by Löwdin's method, and our own script averages over energy, so counts and shares are approximate.", "A shell's centre is the mean energy of the middle 80% of its filled states, over all its element's atoms, and its marks are the means around their 10% and 90% points. Its count includes its share of the bonds, so a formally empty shell has one too.", "In our tests against measurement (in arXiv:1505.05245 and arXiv:2007.11150), r²SCAN put the d states of Zn and Cd 1.6 to 3.2 eV too high.", "Energies are from the Fermi level, and states are counted down to −17 eV. A shell may have gaps between its marks, so its centre is a mean and needn't be a level. Weight in a distant band can pull a mark far out, and the centre too.", "Densities of states are of both spins, and are converged to about 5%, except beside narrow peaks and in dips. Those at the Fermi level are averaged over about 0.1 eV, so beside a steep edge they take in its tail."], "caution": "Some of these results are doubtful; see the notes after them.", "values": {"filled_shells": {"Zn 3d": {"electrons_per_atom": 10.0, "centre_eV": -7.92, "lower_mark_eV": -8.5, "upper_mark_eV": -7.4}, "Al 3p": {"electrons_per_atom": 3.1, "centre_eV": -4.43, "lower_mark_eV": -8.8, "upper_mark_eV": -0.9}}, "states_at_the_fermi_level_per_eV_per_atom": 0.27, "mean_states_per_eV_per_atom_in_ranges_from_the_fermi_level": {"−1.5 to 0 eV": 0.29, "−0.3 to 0 eV": 0.3, "0 to 0.3 eV": 0.27, "0 to 1.5 eV": 0.29}, "shares_at_the_fermi_level_percent": {"Al 3p": 27, "Zn 3d": 3, "the rest": 70}, "states_at_the_fermi_level_per_eV_per_atom_of_its_element": {"Zn 3d": 0.011, "Al 3p": 0.3}}, "structure": {"cell": {"a": 2.788, "b": 3.892, "c": 5.479}, "sites": [["Zn", "1a", 0, 0, 0], ["Zn", "2t", 0.5, 0.5, 0.2474], ["Al", "1c", 0, 0, 0.5]], "relaxed_in": "r²SCAN", "starting_structure": "a calculated one from the Alexandria database"}, "ground_state": {"method": "r²SCAN", "program": "our DFT code", "energy_above_hull_meV_per_atom": 37, "magnetic_order": "none"}, "notes_on_the_results": {"notes": ["Within 1.5 eV of the Fermi level the density of states, per eV and atom and averaged over about 0.1 eV, is highest (0.31) at the upper end of that range. Within 1.5 eV of the Fermi level it is lowest (0.27) at −0.80 eV.", "The rest of the states lies in shells that aren't named, such as most elements' outer s, or in no orbital, as between the atoms. At the Fermi level it is so large that the named shells are a poor description. Most metals' empty p shells aren't projected on, so their neighbours' counts and shares take in part of that weight."]}, "run_times": {"this_property": ["Our DFT code, r²SCAN single point with density of states (4 atoms, 819 k-points, 4,692-point k-mesh for the density of states): 24 s on 4 vCPUs (AMD EPYC)."]}}